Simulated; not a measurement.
{"formula": "Rh3Cu4", "space_group": "I4/mmm", "property": "Bader charges", "method": {"name": "r²SCAN, with Bader's analysis of the density", "program": "our DFT code", "known_error": "In our tests on over 100 crystals, our DFT code's and VASP's mean charges of an element differed by 0.01 e in the median, and by about 0.3 e at most, in perchlorates, where our DFT code's match a calculation with all the electrons."}, "notes": ["Sites are numbered by element in the order of the structure's list, and are given only where an element's atoms differ by 0.05 e or more.", "A Bader charge is not an oxidation state: in a salt it's usually smaller, and in an alloy it also counts how the atoms share the space.", "Our own script averages the atoms' charges, and gives any maximum of the density on a bond between two like atoms of a non-metal or metalloid to those atoms.", "Electrons between the atoms, as in an electride, count as an atom's unless the density has a maximum there.", "The remaining notes are on the crystal's structure and ground state.", "r²SCAN can give a metal moments that are too large, or that the real one lacks, and can choose the wrong order."], "caution": "The crystal's structure or ground state is in some doubt; see the notes after the results.", "values": {"mean_charges_e": {"Rh": -0.13, "Cu": 0.1}, "charges_of_unlike_sites_e": {"Rh1": -0.21, "Rh2": -0.09}, "mean_basin_volumes_Å3": {"Rh": 14.4, "Cu": 11.2}}, "structure": {"cell": {"a": 2.678, "c": 24.524}, "sites": [["Rh", "2a", 0, 0, 0], ["Rh", "4e", 0, 0, 0.2871], ["Cu", "4e", 0, 0, 0.1385], ["Cu", "4e", 0, 0, 0.4274]], "relaxed_in": "r²SCAN", "starting_structure": "a calculated one from the Alexandria database"}, "ground_state": {"method": "r²SCAN", "program": "our DFT code", "energy_above_hull_meV_per_atom": 48, "magnetic_order": "antiferromagnetic", "kind_of_order_is_decided_in_this_method": false}, "notes_on_the_results": {"notes": ["The remaining notes are on the crystal's structure and ground state.", "The magnetic order is undecided, since the lowest states are too close to rank with confidence.", "The ground state leaves out spin–orbit coupling, which is strong on Rh, and can change or remove the moments, and with them the order and any gap."]}, "run_times": {"this_property": ["Our DFT code, r²SCAN single point with Bader charges (14 atoms, 484 k-points, spin-polarised): 60 s on 16 vCPUs (Intel Xeon)."]}}